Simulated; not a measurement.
{"formula": "Sr2Sn3O8", "space_group": "P6_3mc", "property": "electric field gradients and quadrupole couplings", "method": {"name": "r²SCAN", "program": "dft", "known_error": "In our tests on 74 crystals, 83 quadrupole couplings of various elements lay typically 10% from the measured ones, and within 25% four times in five, though small ones can be far off."}, "notes": ["The gradients are for atoms at rest. Vzz is the tensor's principal value of largest size. A coupling is the size of eQVzz/h, for the isotope's tabulated quadrupole moment Q (Stone, IAEA, INDC(NDS)-0833, 2021). A site's number counts its element's sites in the structure's order.", "Spin–orbit coupling is left out, which can move the gradients at and beside Sn. In our tests it moved some heavy elements' by next to nothing, and Bi's in Bi₂Se₃ by over half.", "The remaining notes are on the crystal's structure and ground state.", "The gap in r²SCAN is typically 20 to 30% too narrow, by our tests."], "caution": "Some of these results are doubtful; see the notes after them.", "structure": {"cell": {"a": 6.429, "c": 11.265}, "sites": [["Sr", "2b", "1/3", "2/3", 0], ["Sr", "2b", "1/3", "2/3", 0.3971], ["Sn", "6c", 0.1644, 0.8356, 0.6816], ["O", "2a", 0, 0, 0.083], ["O", "2b", "1/3", "2/3", 0.7815], ["O", "6c", 0.1568, 0.8432, 0.2706], ["O", "6c", 0.4758, 0.5242, 0.5818]], "relaxed_in": "r²SCAN", "starting_structure": "a calculated one from the Alexandria database"}, "values": {"sites": {"Sr1": {"Vzz_1e21_V_per_m2": -2.38, "asymmetry": 0.0, "isotope": "87Sr", "quadrupole_coupling_size_MHz": 17.6, "highest_NQR_line_MHz": 2.93}, "Sr2": {"Vzz_1e21_V_per_m2": -10.4, "asymmetry": 0.0, "isotope": "87Sr", "quadrupole_coupling_size_MHz": 76.9, "highest_NQR_line_MHz": 12.8}, "Sn": {"Vzz_1e21_V_per_m2": 14.6, "asymmetry": 0.17}, "O1": {"Vzz_1e21_V_per_m2": -6.23, "asymmetry": 0.0, "Vzz_axis": "along c", "isotope": "17O", "quadrupole_coupling_size_MHz": 3.86, "highest_NQR_line_MHz": 1.16}, "O2": {"Vzz_1e21_V_per_m2": -5.41, "asymmetry": 0.0, "Vzz_axis": "along c", "isotope": "17O", "quadrupole_coupling_size_MHz": 3.35, "highest_NQR_line_MHz": 1.0}, "O3": {"Vzz_1e21_V_per_m2": -8.48, "asymmetry": 0.96, "Vzz_axis": "at 87° to its shortest bond (to Sn)", "isotope": "17O", "quadrupole_coupling_size_MHz": 5.25, "highest_NQR_line_MHz": 1.4}, "O4": {"Vzz_1e21_V_per_m2": -8.25, "asymmetry": 0.75, "Vzz_axis": "at 83° to its shortest bond (to Sn)", "isotope": "17O", "quadrupole_coupling_size_MHz": 5.11, "highest_NQR_line_MHz": 1.41}}}, "ground_state": {"method": "r²SCAN", "program": "dft", "energy_above_hull_meV_per_atom": 126, "magnetic_order": "none"}, "notes_on_the_results": {"notes": ["By Löwdin's projections, O1's p orbital along the axis of Vzz holds 1.79 electrons, and the two across it 1.63 each on average; O3's p orbital along the axis of Vzz holds 1.83 electrons, and the two across it 1.61 each on average; O4's p orbital along the axis of Vzz holds 1.81 electrons, and the two across it 1.63 each on average. These counts move charge from anions to cations, so they compare only between sites with like neighbours, and to about 0.03 electron. In our tests such counts followed large changes of a gradient, but not always those of about 10%.", "Where the asymmetry is near 1, Vzz's sign and axis say little.", "The remaining notes are on the crystal's structure and ground state.", "Another structure of this formula, one built by analogy in space group C2/m, lies 106 meV per atom below the crystal."]}, "run_times": {"this_property": ["r²SCAN single point with electric field gradients (26 atoms, 144 k-points): 44 s on 4 vCPUs (AMD EPYC).", "r²SCAN single point (26 atoms, 144 k-points): 64 s on 4 vCPUs (AMD EPYC).", "Together these used 7.2 vCPU-minutes."]}}